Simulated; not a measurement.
{"series": "The ions of LaCl3L (L neutral), in the gas", "what_changes": "the ligand L", "about": "These values are gathered from the members' own records, and the series may have further members that aren't given here. A pair of members is compared in the methods that have both. The methods disagree on it if two put it in opposite orders, each by more than any stated margin, and it's otherwise too close to tell if one is within that margin. Signs are counted likewise. A percentage is null where the mean size is within the margin. Agreement between methods doesn't show that they're right.", "quantities": [{"quantity": "the vertical ionisation energy, in eV", "methods_and_checks": ["Single points in PySCF, in a triple-zeta basis with diffuse functions (quadruple zeta for CCSD(T)), on ωB97X-D3(BJ) structures, with a shared spin–orbit shift and, unless the value is vertical, zero-point energy. A member may never have been made. The check that follows covers only the members that are marked as within it. On 24 measured vertical ionisation energies of transition metals' compounds (d⁰ and d¹⁰ halides and oxides, metallocenes and two carbonyls), ωB97M-V is off by a mean of 0.22 eV (2.3%), which passes the limit of 5% that was set beforehand, as do its trends."], "members": [{"member": "LaCl3(C2H4) (L = C2H4, ethylene)", "ωB97M-V": 10.98, "PBE0-D3(BJ)": 10.35, "r²SCAN-D4": 10.04, "B2GP-PLYP-D3(BJ)": 10.7, "CCSD(T)": 11.0}, {"member": "LaCl3(CO) (L = CO, carbonyl)", "ωB97M-V": 11.11, "PBE0-D3(BJ)": 10.49, "r²SCAN-D4": 10.17, "B2GP-PLYP-D3(BJ)": 10.83, "CCSD(T)": 11.11}, {"member": "LaCl3(PH3) (L = PH3, phosphine)", "ωB97M-V": 10.84, "PBE0-D3(BJ)": 10.21, "r²SCAN-D4": 9.9, "B2GP-PLYP-D3(BJ)": 10.66, "CCSD(T)": 10.88}, {"member": "LaCl3(PMe3) (L = PMe3, trimethylphosphine)", "ωB97M-V": 9.66, "PBE0-D3(BJ)": 9.37, "r²SCAN-D4": 9.13, "B2GP-PLYP-D3(BJ)": 9.62}, {"member": "LaCl3(AsH3) (L = AsH3, arsine)", "ωB97M-V": 10.78, "PBE0-D3(BJ)": 10.19, "r²SCAN-D4": 9.89, "B2GP-PLYP-D3(BJ)": 10.57, "CCSD(T)": 10.85}, {"member": "LaCl3(NH3) (L = NH3, ammine)", "ωB97M-V": 10.83, "PBE0-D3(BJ)": 10.2, "r²SCAN-D4": 9.87, "B2GP-PLYP-D3(BJ)": 10.56, "CCSD(T)": 10.87}, {"member": "LaCl3(NHMe2) (L = NHMe2, dimethylamine)", "ωB97M-V": 10.72, "PBE0-D3(BJ)": 10.06, "r²SCAN-D4": 9.68, "B2GP-PLYP-D3(BJ)": 10.44, "CCSD(T)": 10.74}, {"member": "LaCl3(NMe3) (L = NMe3, trimethylamine)", "ωB97M-V": 10.55, "PBE0-D3(BJ)": 9.93, "r²SCAN-D4": 9.52, "B2GP-PLYP-D3(BJ)": 10.62}, {"member": "LaCl3(py) (L = py, pyridine)", "ωB97M-V": 10.53, "PBE0-D3(BJ)": 9.88, "r²SCAN-D4": 9.51, "B2GP-PLYP-D3(BJ)": 10.51}, {"member": "LaCl3(NCMe) (L = NCMe, acetonitrile)", "ωB97M-V": 10.51, "PBE0-D3(BJ)": 9.88, "r²SCAN-D4": 9.56, "B2GP-PLYP-D3(BJ)": 10.26, "CCSD(T)": 10.57}, {"member": "LaCl3(OH2) (L = OH2, aqua)", "ωB97M-V": 10.94, "PBE0-D3(BJ)": 10.34, "r²SCAN-D4": 10.02, "B2GP-PLYP-D3(BJ)": 10.91, "CCSD(T)": 10.98}, {"member": "LaCl3(OMe2) (L = OMe2, dimethyl ether)", "ωB97M-V": 10.76, "PBE0-D3(BJ)": 10.13, "r²SCAN-D4": 9.8, "B2GP-PLYP-D3(BJ)": 10.48, "CCSD(T)": 10.78}, {"member": "LaCl3(thf) (L = thf, tetrahydrofuran)", "note": "In r²SCAN-D4 and B2GP-PLYP-D3(BJ), LaCl3(thf)⁺ at the neutral's structure slid away from the electronic state that it started in.", "ωB97M-V": 10.65, "PBE0-D3(BJ)": 10.01, "r²SCAN-D4": 9.61, "B2GP-PLYP-D3(BJ)": 10.63}, {"member": "LaCl3(SMe2) (L = SMe2, dimethyl sulfide)", "ωB97M-V": 10.34, "PBE0-D3(BJ)": 9.93, "r²SCAN-D4": 9.55, "B2GP-PLYP-D3(BJ)": 10.33, "CCSD(T)": 10.44}], "agreement": {"margin": 0.05, "all methods": {"on_each_member's_sign": {"agree": 14, "disagree": 0}, "on_each_pair's_order": {"agree": 62, "disagree": 10, "too_close_to_tell": 19}}, "PBE0-D3(BJ) against ωB97M-V": {"on_each_member's_sign": {"agree": 14, "disagree": 0}, "on_each_pair's_order": {"agree": 78, "disagree": 0, "too_close_to_tell": 13}, "mean_difference": -0.588, "mean_absolute_difference_as_percent_of_the_mean_size": 5.5, "mean_absolute_difference_in_changes_between_members_as_percent_of_their_mean_size": 24.3}, "r²SCAN-D4 against ωB97M-V": {"on_each_member's_sign": {"agree": 14, "disagree": 0}, "on_each_pair's_order": {"agree": 78, "disagree": 0, "too_close_to_tell": 13}, "mean_difference": -0.925, "mean_absolute_difference_as_percent_of_the_mean_size": 8.7, "mean_absolute_difference_in_changes_between_members_as_percent_of_their_mean_size": 34.1}, "B2GP-PLYP-D3(BJ) against ωB97M-V": {"on_each_member's_sign": {"agree": 14, "disagree": 0}, "on_each_pair's_order": {"agree": 66, "disagree": 10, "too_close_to_tell": 15}, "mean_difference": -0.149, "mean_absolute_difference_as_percent_of_the_mean_size": 1.5, "mean_absolute_difference_in_changes_between_members_as_percent_of_their_mean_size": 40.1}, "CCSD(T) against ωB97M-V": {"on_each_member's_sign": {"agree": 10, "disagree": 0}, "on_each_pair's_order": {"agree": 39, "disagree": 0, "too_close_to_tell": 6}, "mean_difference": 0.041, "mean_absolute_difference_as_percent_of_the_mean_size": 0.4, "mean_absolute_difference_in_changes_between_members_as_percent_of_their_mean_size": 13.0}}}, {"quantity": "the adiabatic ionisation energy, in eV", "methods_and_checks": ["Single points in PySCF, in a triple-zeta basis with diffuse functions (quadruple zeta for CCSD(T)), on ωB97X-D3(BJ) structures, with a shared spin–orbit shift and, unless the value is vertical, zero-point energy. A member may never have been made. Each ion has the lowest form that any start reached. Other isomers weren't searched for, and may lie lower. The check that follows covers only the members that are marked as within it. On 23 measured adiabatic ionisation energies of transition metals' compounds (small oxides, carbonyls, Cp compounds and three monofluorides), ωB97M-V is off by a mean of 0.22 eV (2.9%), which passes the limit of 5% that was set beforehand, as do its trends."], "members": [{"member": "LaCl3(C2H4) (L = C2H4, ethylene)", "ωB97M-V": 9.58, "PBE0-D3(BJ)": 9.34, "r²SCAN-D4": 9.24, "B2GP-PLYP-D3(BJ)": 9.63, "CCSD(T)": 9.73}, {"member": "LaCl3(CO) (L = CO, carbonyl)", "ωB97M-V": 10.01, "PBE0-D3(BJ)": 9.82, "r²SCAN-D4": 9.76, "B2GP-PLYP-D3(BJ)": 9.99, "CCSD(T)": 10.08}, {"member": "LaCl3(PH3) (L = PH3, phosphine)", "ωB97M-V": 9.3, "PBE0-D3(BJ)": 9.05, "r²SCAN-D4": 8.95, "B2GP-PLYP-D3(BJ)": 9.27, "CCSD(T)": 9.39}, {"member": "LaCl3(PMe3) (L = PMe3, trimethylphosphine)", "ωB97M-V": 8.25, "PBE0-D3(BJ)": 8.09, "r²SCAN-D4": 7.97, "B2GP-PLYP-D3(BJ)": 8.28}, {"member": "LaCl3(AsH3) (L = AsH3, arsine)", "ωB97M-V": 9.2, "PBE0-D3(BJ)": 9.02, "r²SCAN-D4": 8.95, "B2GP-PLYP-D3(BJ)": 9.2, "CCSD(T)": 9.27}, {"member": "LaCl3(NH3) (L = NH3, ammine)", "ωB97M-V": 9.77, "PBE0-D3(BJ)": 9.58, "r²SCAN-D4": 9.53, "B2GP-PLYP-D3(BJ)": 9.76, "CCSD(T)": 9.86}, {"member": "LaCl3(NHMe2) (L = NHMe2, dimethylamine)", "note": "LaCl3(NHMe2)⁺ has 1 stretched or broken La–N bond (4.01 Å). Without the long bond, its pieces are LaCl3 (Hirshfeld charge +0.17) and C2H7N (Hirshfeld charge +0.83). So this value isn't comparable with an intact ion's.", "ωB97M-V": 8.85, "PBE0-D3(BJ)": 8.65, "r²SCAN-D4": 8.51, "B2GP-PLYP-D3(BJ)": 8.94, "CCSD(T)": 8.97}, {"member": "LaCl3(NMe3) (L = NMe3, trimethylamine)", "note": "LaCl3(NMe3)⁺ has 1 stretched or broken La–N bond (4.30 Å). Without the long bond, its pieces are LaCl3 (Hirshfeld charge +0.13) and C3H9N (Hirshfeld charge +0.87). So this value isn't comparable with an intact ion's.", "ωB97M-V": 8.55, "PBE0-D3(BJ)": 8.34, "r²SCAN-D4": 8.21, "B2GP-PLYP-D3(BJ)": 8.67}, {"member": "LaCl3(py) (L = py, pyridine)", "ωB97M-V": 9.4, "PBE0-D3(BJ)": 9.19, "r²SCAN-D4": 9.16, "B2GP-PLYP-D3(BJ)": 9.38}, {"member": "LaCl3(NCMe) (L = NCMe, acetonitrile)", "ωB97M-V": 9.37, "PBE0-D3(BJ)": 9.17, "r²SCAN-D4": 9.13, "B2GP-PLYP-D3(BJ)": 9.37, "CCSD(T)": 9.48}, {"member": "LaCl3(OH2) (L = OH2, aqua)", "ωB97M-V": 9.78, "PBE0-D3(BJ)": 9.58, "r²SCAN-D4": 9.55, "B2GP-PLYP-D3(BJ)": 9.75, "CCSD(T)": 9.85}, {"member": "LaCl3(OMe2) (L = OMe2, dimethyl ether)", "ωB97M-V": 9.59, "PBE0-D3(BJ)": 9.39, "r²SCAN-D4": 9.36, "B2GP-PLYP-D3(BJ)": 9.57, "CCSD(T)": 9.68}, {"member": "LaCl3(thf) (L = thf, tetrahydrofuran)", "ωB97M-V": 9.48, "PBE0-D3(BJ)": 9.27, "r²SCAN-D4": 9.23, "B2GP-PLYP-D3(BJ)": 9.46}, {"member": "LaCl3(SMe2) (L = SMe2, dimethyl sulfide)", "ωB97M-V": 8.91, "PBE0-D3(BJ)": 8.72, "r²SCAN-D4": 8.59, "B2GP-PLYP-D3(BJ)": 8.92, "CCSD(T)": 9.01}], "agreement": {"margin": 0.05, "all methods": {"on_each_member's_sign": {"agree": 14, "disagree": 0}, "on_each_pair's_order": {"agree": 85, "disagree": 1, "too_close_to_tell": 5}}, "PBE0-D3(BJ) against ωB97M-V": {"on_each_member's_sign": {"agree": 14, "disagree": 0}, "on_each_pair's_order": {"agree": 87, "disagree": 0, "too_close_to_tell": 4}, "mean_difference": -0.202, "mean_absolute_difference_as_percent_of_the_mean_size": 2.2, "mean_absolute_difference_in_changes_between_members_as_percent_of_their_mean_size": 4.3}, "r²SCAN-D4 against ωB97M-V": {"on_each_member's_sign": {"agree": 14, "disagree": 0}, "on_each_pair's_order": {"agree": 86, "disagree": 0, "too_close_to_tell": 5}, "mean_difference": -0.279, "mean_absolute_difference_as_percent_of_the_mean_size": 3.0, "mean_absolute_difference_in_changes_between_members_as_percent_of_their_mean_size": 9.4}, "B2GP-PLYP-D3(BJ) against ωB97M-V": {"on_each_member's_sign": {"agree": 14, "disagree": 0}, "on_each_pair's_order": {"agree": 87, "disagree": 0, "too_close_to_tell": 4}, "mean_difference": 0.0107, "mean_absolute_difference_as_percent_of_the_mean_size": 0.3, "mean_absolute_difference_in_changes_between_members_as_percent_of_their_mean_size": 8.6}, "CCSD(T) against ωB97M-V": {"on_each_member's_sign": {"agree": 10, "disagree": 0}, "on_each_pair's_order": {"agree": 42, "disagree": 0, "too_close_to_tell": 3}, "mean_difference": 0.096, "mean_absolute_difference_as_percent_of_the_mean_size": 1.0, "mean_absolute_difference_in_changes_between_members_as_percent_of_their_mean_size": 6.4}}}, {"quantity": "the adiabatic electron affinity, in eV", "methods_and_checks": ["Single points in PySCF, in a triple-zeta basis with diffuse functions (quadruple zeta for CCSD(T)), on ωB97X-D3(BJ) structures, with a shared spin–orbit shift and, unless the value is vertical, zero-point energy. A member may never have been made. Each ion has the lowest form that any start reached. Other isomers weren't searched for, and may lie lower. The check that follows covers only the members that are marked as within it. On 36 measured adiabatic electron affinities of transition metals' compounds (mostly oxides and carbonyls, with only two halides), ωB97M-V is off by a mean of 0.20 eV (9.8%), which passes the limit of 12% that was set beforehand, as do its trends."], "members": [{"member": "LaCl3(C2H4) (L = C2H4, ethylene)", "ωB97M-V": 1.76, "PBE0-D3(BJ)": 1.88, "r²SCAN-D4": 1.92, "B2GP-PLYP-D3(BJ)": 1.76, "CCSD(T)": 1.74}, {"member": "LaCl3(CO) (L = CO, carbonyl)", "ωB97M-V": 1.75, "PBE0-D3(BJ)": 1.95, "r²SCAN-D4": 2.0, "B2GP-PLYP-D3(BJ)": 1.76, "CCSD(T)": 1.7}, {"member": "LaCl3(PH3) (L = PH3, phosphine)", "ωB97M-V": 0.96, "PBE0-D3(BJ)": 1.06, "r²SCAN-D4": 1.11, "B2GP-PLYP-D3(BJ)": 1.01, "CCSD(T)": 1.07}, {"member": "LaCl3(PMe3) (L = PMe3, trimethylphosphine)", "ωB97M-V": 0.67, "PBE0-D3(BJ)": 0.72, "r²SCAN-D4": 0.78, "B2GP-PLYP-D3(BJ)": 0.7}, {"member": "LaCl3(AsH3) (L = AsH3, arsine)", "ωB97M-V": 1.01, "PBE0-D3(BJ)": 1.12, "r²SCAN-D4": 1.17, "B2GP-PLYP-D3(BJ)": 1.07, "CCSD(T)": 1.13}, {"member": "LaCl3(NH3) (L = NH3, ammine)", "ωB97M-V": 0.63, "PBE0-D3(BJ)": 0.74, "r²SCAN-D4": 0.77, "B2GP-PLYP-D3(BJ)": 0.72, "CCSD(T)": 0.77}, {"member": "LaCl3(NHMe2) (L = NHMe2, dimethylamine)", "ωB97M-V": 0.55, "PBE0-D3(BJ)": 0.63, "r²SCAN-D4": 0.72, "B2GP-PLYP-D3(BJ)": 0.6, "CCSD(T)": 0.67}, {"member": "LaCl3(NMe3) (L = NMe3, trimethylamine)", "ωB97M-V": 0.44, "PBE0-D3(BJ)": 0.56, "r²SCAN-D4": 0.62, "B2GP-PLYP-D3(BJ)": 0.5}, {"member": "LaCl3(py) (L = py, pyridine)", "ωB97M-V": 1.43, "PBE0-D3(BJ)": 1.52, "r²SCAN-D4": 1.59, "B2GP-PLYP-D3(BJ)": 1.34}, {"member": "LaCl3(NCMe) (L = NCMe, acetonitrile)", "note": "LaCl3(NCMe)⁻ has 1 new La–C contact at a bonding distance (2.66 Å). So this value isn't comparable with an intact ion's.", "ωB97M-V": 1.45, "PBE0-D3(BJ)": 1.55, "r²SCAN-D4": 1.61, "B2GP-PLYP-D3(BJ)": 1.42, "CCSD(T)": 1.45}, {"member": "LaCl3(OH2) (L = OH2, aqua)", "ωB97M-V": 0.84, "PBE0-D3(BJ)": 0.94, "r²SCAN-D4": 1.0, "B2GP-PLYP-D3(BJ)": 0.92, "CCSD(T)": 0.96}, {"member": "LaCl3(OMe2) (L = OMe2, dimethyl ether)", "ωB97M-V": 0.54, "PBE0-D3(BJ)": 0.66, "r²SCAN-D4": 0.72, "B2GP-PLYP-D3(BJ)": 0.61, "CCSD(T)": 0.68}, {"member": "LaCl3(thf) (L = thf, tetrahydrofuran)", "ωB97M-V": 0.47, "PBE0-D3(BJ)": 0.57, "r²SCAN-D4": 0.63, "B2GP-PLYP-D3(BJ)": 0.53}, {"member": "LaCl3(SMe2) (L = SMe2, dimethyl sulfide)", "note": "LaCl3(SMe2)⁻ has 1 stretched or broken C–S bond (3.65 Å) and 1 new La–H contact at a bonding distance (2.66 Å). Without the long bond, its pieces are CH3Cl3LaS (Hirshfeld charge -1.02) and CH3 (Hirshfeld charge +0.02). So this value isn't comparable with an intact ion's. That form came from a start with a ligand already split, which anions with most other ligands didn't have.", "ωB97M-V": 1.36, "PBE0-D3(BJ)": 1.31, "r²SCAN-D4": 1.52, "B2GP-PLYP-D3(BJ)": 1.43, "CCSD(T)": 1.43}], "agreement": {"margin": 0.05, "all methods": {"on_each_member's_sign": {"agree": 14, "disagree": 0}, "on_each_pair's_order": {"agree": 81, "disagree": 1, "too_close_to_tell": 9}}, "PBE0-D3(BJ) against ωB97M-V": {"on_each_member's_sign": {"agree": 14, "disagree": 0}, "on_each_pair's_order": {"agree": 85, "disagree": 0, "too_close_to_tell": 6}, "mean_difference": 0.0964, "mean_absolute_difference_as_percent_of_the_mean_size": 10.5, "mean_absolute_difference_in_changes_between_members_as_percent_of_their_mean_size": 9.3}, "r²SCAN-D4 against ωB97M-V": {"on_each_member's_sign": {"agree": 14, "disagree": 0}, "on_each_pair's_order": {"agree": 83, "disagree": 0, "too_close_to_tell": 8}, "mean_difference": 0.164, "mean_absolute_difference_as_percent_of_the_mean_size": 16.6, "mean_absolute_difference_in_changes_between_members_as_percent_of_their_mean_size": 5.2}, "B2GP-PLYP-D3(BJ) against ωB97M-V": {"on_each_member's_sign": {"agree": 14, "disagree": 0}, "on_each_pair's_order": {"agree": 83, "disagree": 1, "too_close_to_tell": 7}, "mean_difference": 0.0364, "mean_absolute_difference_as_percent_of_the_mean_size": 5.4, "mean_absolute_difference_in_changes_between_members_as_percent_of_their_mean_size": 9.5}, "CCSD(T) against ωB97M-V": {"on_each_member's_sign": {"agree": 10, "disagree": 0}, "on_each_pair's_order": {"agree": 41, "disagree": 0, "too_close_to_tell": 4}, "mean_difference": 0.075, "mean_absolute_difference_as_percent_of_the_mean_size": 8.2, "mean_absolute_difference_in_changes_between_members_as_percent_of_their_mean_size": 14.3}}}, {"quantity": "the peak of the total cross section for ionisation by electrons, in Å²", "methods_and_checks": ["The binary-encounter-Bethe (BEB) model, on PySCF's Hartree–Fock orbitals with its threshold moved to DFT's ionisation energy, or on G₀W₀'s levels from ωB97X-D3(BJ). Both have core potentials beyond Ne. On 1 measured peak cross section of a transition metal's compound, BEB on Hartree–Fock's levels is off by 0.30 Å² (2.0%), but that is too few to judge."], "members": [{"member": "LaCl3(C2H4) (L = C2H4, ethylene)", "BEB on Hartree–Fock's levels": 19.0, "BEB on G₀W₀'s levels": 21.2}, {"member": "LaCl3(CO) (L = CO, carbonyl)", "BEB on Hartree–Fock's levels": 16.9, "BEB on G₀W₀'s levels": 18.7}, {"member": "LaCl3(PH3) (L = PH3, phosphine)", "BEB on Hartree–Fock's levels": 19.2, "BEB on G₀W₀'s levels": 21.2}, {"member": "LaCl3(PMe3) (L = PMe3, trimethylphosphine)", "BEB on Hartree–Fock's levels": 26.2, "BEB on G₀W₀'s levels": 29.7}, {"member": "LaCl3(AsH3) (L = AsH3, arsine)", "BEB on Hartree–Fock's levels": 19.1, "BEB on G₀W₀'s levels": 21.5}, {"member": "LaCl3(NH3) (L = NH3, ammine)", "BEB on Hartree–Fock's levels": 17.6, "BEB on G₀W₀'s levels": 19.4}, {"member": "LaCl3(NHMe2) (L = NHMe2, dimethylamine)", "BEB on Hartree–Fock's levels": 22.0, "BEB on G₀W₀'s levels": 24.4}, {"member": "LaCl3(NMe3) (L = NMe3, trimethylamine)", "BEB on Hartree–Fock's levels": 23.9, "BEB on G₀W₀'s levels": 27.0}, {"member": "LaCl3(py) (L = py, pyridine)", "BEB on Hartree–Fock's levels": 25.8, "BEB on G₀W₀'s levels": 28.7}, {"member": "LaCl3(NCMe) (L = NCMe, acetonitrile)", "BEB on Hartree–Fock's levels": 20.6, "BEB on G₀W₀'s levels": 22.7}, {"member": "LaCl3(OH2) (L = OH2, aqua)", "BEB on Hartree–Fock's levels": 16.6, "BEB on G₀W₀'s levels": 18.5}, {"member": "LaCl3(OMe2) (L = OMe2, dimethyl ether)", "BEB on Hartree–Fock's levels": 21.2, "BEB on G₀W₀'s levels": 23.5}, {"member": "LaCl3(thf) (L = thf, tetrahydrofuran)", "BEB on Hartree–Fock's levels": 24.7, "BEB on G₀W₀'s levels": 27.9}, {"member": "LaCl3(SMe2) (L = SMe2, dimethyl sulfide)", "BEB on Hartree–Fock's levels": 23.0, "BEB on G₀W₀'s levels": 26.0}], "agreement": {"BEB on G₀W₀'s levels against BEB on Hartree–Fock's levels": {"on_each_member's_sign": {"agree": 14, "disagree": 0}, "on_each_pair's_order": {"agree": 89, "disagree": 1, "too_close_to_tell": 1}, "mean_difference": 2.47, "mean_absolute_difference_as_percent_of_the_mean_size": 11.7, "mean_absolute_difference_in_changes_between_members_as_percent_of_their_mean_size": 17.2}}}, {"quantity": "the mean static electronic polarisability, in Å³", "methods_and_checks": ["ωB97M-V without its VV10 term, in PySCF, with all electrons in x2c-TZVPPall and diffuse functions. The polarisability is the electronic part alone, from the dipole in small static fields. The check that follows covers only the members that are marked as within it. On 16 measured polarisabilities (of hydrides, halides, three metallocenes and OsO4), ωB97M-V is off by a mean of 0.31 Å³ (3.6%), which passes the limit of 6% that was set beforehand, as do its trends."], "members": [{"member": "LaCl3(C2H4) (L = C2H4, ethylene)", "ωB97M-V": 16.7}, {"member": "LaCl3(CO) (L = CO, carbonyl)", "ωB97M-V": 14.9}, {"member": "LaCl3(PH3) (L = PH3, phosphine)", "ωB97M-V": 17.2}, {"member": "LaCl3(PMe3) (L = PMe3, trimethylphosphine)", "ωB97M-V": 22.6}, {"member": "LaCl3(AsH3) (L = AsH3, arsine)", "ωB97M-V": 17.9}, {"member": "LaCl3(NH3) (L = NH3, ammine)", "ωB97M-V": 14.8}, {"member": "LaCl3(NHMe2) (L = NHMe2, dimethylamine)", "ωB97M-V": 18.1}, {"member": "LaCl3(NMe3) (L = NMe3, trimethylamine)", "ωB97M-V": 19.8}, {"member": "LaCl3(py) (L = py, pyridine)", "ωB97M-V": 22.4}, {"member": "LaCl3(NCMe) (L = NCMe, acetonitrile)", "ωB97M-V": 17.6}, {"member": "LaCl3(OH2) (L = OH2, aqua)", "ωB97M-V": 14.2}, {"member": "LaCl3(OMe2) (L = OMe2, dimethyl ether)", "ωB97M-V": 17.6}, {"member": "LaCl3(thf) (L = thf, tetrahydrofuran)", "ωB97M-V": 20.3}, {"member": "LaCl3(SMe2) (L = SMe2, dimethyl sulfide)", "ωB97M-V": 19.8}]}]}